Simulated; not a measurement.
{"material": "Cmcm TaB(010) on Pm-3m BaMoO₃(100)", "family": "joints between two conductors", "design": {"substrate": "BaMoO3", "film": "TaB", "fit": 1}, "method": "One abrupt interface between two stoichiometric slabs in vacuum, at 0 K, with the film strained to the substrate. Indices are on the axes of each space group's standard setting. Each crystal was relaxed beforehand in r²SCAN+rVV10 in VASP. The learned potential PET-MAD ranked its faces and endings, and with D3 chose the arrangement, and but for magnetic metals and some other magnets set the film's thinning and inner displacements and each slab's far face, which DFT holds as they are. r²SCAN+rVV10 in our DFT code (PAW, 480 eV, dipole correction) relaxed up to 6 Å on each side of the interface, and the same atoms of each slab alone, for up to three pairs of endings. The values are those of the pair with the highest work of separation less the cost of its two cuts, which is the potential's less what the bare slabs gain in DFT.", "check_against_measurements": {"summary": "The works were compared with published values for 30 pairs. The 6 pairs of solid elements, whose values rest on estimated surface energies, were 0.27 J/m² off (root mean square), but the 24 of a metal on a carbide, nitride or boride, mostly measured as liquid drops and then raised by 28% (the median by which the solid metals' calculated surface energies exceed their liquids' measured surface tensions), were 1.3 J/m² too high on average, and their differences hardly beat predicting none (1.15 against 1.26 J/m²). The work functions of 41 faces, nearly all of elements, were 0.31 eV off, and 0.11 eV too low on average. Works between other compounds, and the distance, are unchecked. About a fifth of the library was added after this comparison: most of its magnets, ordered alloys and semimetals, every crystal of over 24 atoms, and those with Pr, Nd or a noble gas.", "properties": {"work of separation": {"bar": "missed, with an error in a change of 1.18 J/m², against a bar of 0.45 and 1.44 for predicting no change", "least_change_taken_as_resolved": "1.45 J/m²"}, "contact potential": {"bar": "missed, with an error in a change of 0.41 eV, against a bar of 0.30 and 0.82 for predicting no change", "least_change_taken_as_resolved": "0.45 eV"}}}, "warnings": ["Nothing tests how far the two crystals would react in time, or whether this interface could be grown. Other faces, endings or oxygen contents can give very different values."], "substrate": {"formula": "BaMoO3", "space_group": "Pm-3m", "lattice_lengths_A": [4.03, 4.03, 4.03], "face": "(100)", "cells_in_the_ending": 1, "outer_planes_before_relaxing": "MoO₂, BaO at 2.0 Å", "on_the_relaxed_bare_face": "each element's outermost atom lies at a depth of 0.0 Å for O, 0.1 Å for Mo and 1.9 Å for Ba", "bare_work_function_eV": 3.26}, "film": {"formula": "TaB", "space_group": "Cmcm", "lattice_lengths_A": [3.273, 8.664, 3.15], "face": "(010)", "cells_in_the_ending": 1, "outer_planes_before_relaxing": "Ta, B at 0.7 Å, B at 1.8 Å, Ta at 2.5 Å", "on_the_relaxed_bare_face": "each element's outermost atom lies at a depth of 0.0 Å for Ta and 0.8 Å for B", "note": "The lattice lengths are the unstrained crystal's, and the bare levels the strained film's.", "bare_work_function_eV": 4.47}, "fit": "8 cells of TaB(010) on 5 of BaMoO₃(100), with [10-1] along [012], in 81.2 Å² and 171 atoms; the film is strained by +1.1% and −2.7% in the plane and +0.6% along its normal", "values": {"work_of_separation_J_per_m2": 3.78, "shortest_distance_across_A": 2.09, "contact_potential_eV": 1.21}, "standard_errors": {}, "definitions": {"work_of_separation_J_per_m2": "The energy to part the interface into two relaxed slabs, with the film still strained.", "shortest_distance_across_A": "The shortest distance between an atom of the substrate and one of the film.", "contact_potential_eV": "The film's work function less the substrate's, on the bare faces that join."}, "search": ["the learned potential PET-MAD, with D3's dispersion, relaxed 32 placings of 4 pairs of endings, and has a work of separation of 3.55 J/m² for this one", "BaMoO₃ ends, before relaxing and in one cell of its face, in MoO₂, BaO at 2.0 Å", "TaB ends, before relaxing and in one cell of its face, in Ta, B at 0.7 Å, B at 1.8 Å, Ta at 2.5 Å"], "other_endings": ["in the same DFT with TaB ending in B, Ta at 0.7 Å, Ta at 2.5 Å, which ranks 1.08 J/m² behind: contact potential +1.64 eV and work of separation 2.51 J/m², with a bare work function of 4.90 eV for TaB and B–O nearest across (its joined cell's furthest atom, of O, moved 0.59 Å)"], "bonding": "shortest distance across 2.09 Å (Ta–O, the film's atom first); contacts within 1.17 times their covalent radii and 0.7 Å of both atoms' shortest: Ta–O 9.9 per nm² at 2.09–2.28 Å, Ta–Mo 4.9 per nm² at 2.50–2.52 Å, B–Mo 1.2 per nm² at 2.51 Å", "structure": {"cell_A": [[4.03, 8.06, 0.0], [-8.06, 4.03, 0.0], [0.0, 0.0, 38.4]], "symbols": "Ba O Mo O O Ba O Mo O O Ba O Mo O O Ba O Mo O O Ba O Mo O O Ba O Mo O O Ba O Mo O O Ba O Mo O O Ba O Mo O O Ba O Mo O O Ba O Mo O O Ba O Mo O O Ba O Mo O O Ba O Mo O O Ba O Mo O O Ta B B Ta Ta B B Ta Ta B B Ta Ta B B Ta Ta B B Ta Ta B B Ta Ta B B Ta Ta B B Ta Ta B B Ta Ta B B Ta Ta B B Ta Ta B B Ta Ta B B Ta Ta B B Ta Ta B B Ta Ta B B Ta Ta B B Ta Ta B B Ta Ta B B Ta Ta B B Ta Ta B B Ta Ta B B Ta Ta B B Ta Ta B B Ta", "substrate_atoms": 75, "positions_from_the_learned_potential_A": [[-4.03, 4.03, 7.56], [-2.01, 6.04, 7.48], [-2.02, 6.04, 9.49], [-4.03, 6.04, 9.48], [-2.01, 4.03, 9.47], [-4.03, 4.03, 11.53], [-2.01, 6.05, 11.53], [-2.02, 6.03, 13.52], [-4.02, 6.04, 13.51], [-2.01, 4.03, 13.51], [-4.0, 4.05, 15.76], [-2.02, 5.92, 15.55], [-1.86, 6.39, 17.5], [-3.87, 6.01, 17.76], [-1.99, 4.02, 18.04], [-4.03, 8.06, 7.56], [-2.01, 10.07, 7.48], [-2.02, 10.07, 9.49], [-4.03, 10.07, 9.48], [-2.01, 8.06, 9.47], [-4.03, 8.06, 11.53], [-2.01, 10.08, 11.53], [-2.01, 10.09, 13.54], [-4.03, 10.06, 13.53], [-2.01, 8.06, 13.57], [-4.08, 8.06, 15.54], [-2.03, 10.18, 15.57], [-2.13, 10.17, 17.68], [-4.05, 9.51, 17.73], [-2.0, 8.19, 17.34], [-4.03, 12.09, 7.56], [-6.04, 6.04, 7.48], [-6.05, 6.04, 9.49], [0.0, 2.01, 9.48], [-6.04, 4.03, 9.47], [4.03, 8.06, 11.53], [-6.04, 6.05, 11.53], [-6.03, 6.04, 13.52], [0.0, 2.02, 13.56], [-6.03, 4.04, 13.51], [-4.05, 12.03, 15.48], [-5.93, 6.05, 15.52], [-6.34, 6.07, 17.51], [-0.11, 1.95, 17.3], [-6.14, 4.11, 17.62], [0.0, 4.03, 7.56], [2.02, 6.04, 7.48], [2.01, 6.04, 9.49], [0.0, 6.04, 9.48], [-6.04, 8.06, 9.47], [-0.0, 4.03, 11.53], [2.02, 6.05, 11.53], [2.01, 6.03, 13.54], [-0.0, 6.04, 13.54], [2.01, 4.02, 13.53], [-0.06, 4.07, 15.59], [2.03, 6.02, 15.62], [2.07, 5.93, 17.94], [0.12, 6.42, 17.67], [1.67, 3.99, 17.68], [0.0, 8.06, 7.56], [-2.01, 2.01, 7.48], [-2.02, 2.01, 9.49], [0.0, 10.07, 9.48], [2.02, 8.06, 9.47], [-0.0, 8.06, 11.53], [-2.01, 2.02, 11.53], [-2.02, 2.04, 13.53], [-4.03, 2.03, 13.52], [2.02, 8.06, 13.54], [0.05, 8.1, 15.48], [-2.1, 2.06, 15.55], [-2.08, 1.73, 17.62], [-0.06, 10.0, 17.65], [2.59, 7.89, 17.73], [-4.23, 10.3, 30.92], [-2.21, 9.29, 30.14], [-2.72, 10.8, 29.17], [-0.7, 9.79, 28.41], [-2.71, 10.8, 26.6], [-0.7, 9.79, 25.86], [-4.23, 10.3, 24.81], [-2.22, 9.29, 24.07], [-4.22, 10.3, 22.2], [-2.21, 9.28, 21.47], [-2.72, 10.77, 20.42], [-0.59, 9.78, 19.7], [-6.24, 6.27, 30.92], [-4.23, 5.26, 30.14], [-4.73, 6.77, 29.17], [-2.71, 5.76, 28.41], [-4.73, 6.77, 26.6], [-2.71, 5.76, 25.86], [-6.24, 6.27, 24.81], [-4.23, 5.26, 24.09], [-6.24, 6.26, 22.26], [-4.25, 5.24, 21.55], [-4.73, 6.77, 20.55], [-2.79, 5.66, 19.68], [-3.22, 7.28, 30.92], [-1.2, 6.27, 30.14], [-1.71, 7.78, 29.17], [0.31, 6.77, 28.41], [-1.71, 7.78, 26.6], [0.31, 6.77, 25.86], [-3.22, 7.27, 24.81], [-1.2, 6.27, 24.08], [-3.22, 7.26, 22.26], [-1.23, 6.27, 21.54], [-1.73, 7.77, 20.52], [0.23, 6.73, 19.73], [-0.2, 8.28, 30.92], [1.82, 7.28, 30.14], [1.31, 8.79, 29.17], [3.33, 7.78, 28.41], [1.32, 8.79, 26.6], [3.33, 7.78, 25.86], [-0.2, 8.28, 24.81], [1.82, 7.28, 24.08], [-0.2, 8.28, 22.26], [1.81, 7.29, 21.5], [1.33, 8.79, 20.55], [3.24, 7.88, 19.69], [-5.23, 3.25, 30.92], [-3.22, 2.24, 30.14], [-3.72, 3.75, 29.17], [-1.71, 2.74, 28.41], [-3.72, 3.75, 26.6], [-1.71, 2.74, 25.86], [-5.23, 3.24, 24.81], [-3.22, 2.24, 24.09], [-5.26, 3.22, 22.25], [-3.2, 2.23, 21.55], [-3.75, 3.72, 20.58], [-1.69, 2.88, 19.78], [-2.21, 4.25, 30.92], [-0.2, 3.25, 30.14], [-0.7, 4.76, 29.17], [1.32, 3.75, 28.41], [-0.7, 4.76, 26.6], [1.32, 3.75, 25.86], [-2.21, 4.25, 24.81], [-0.19, 3.25, 24.09], [-2.22, 4.26, 22.3], [-0.17, 3.26, 21.57], [-0.68, 4.79, 20.61], [1.37, 3.75, 19.74], [0.81, 5.26, 30.92], [-5.23, 8.28, 30.14], [2.32, 5.76, 29.17], [-3.72, 8.79, 28.41], [2.32, 5.76, 26.6], [-3.72, 8.79, 25.86], [0.81, 5.26, 24.81], [-5.23, 8.28, 24.08], [0.84, 5.28, 22.27], [-5.22, 8.28, 21.51], [2.32, 5.81, 20.42], [-3.72, 8.81, 19.66], [-1.2, 1.23, 30.92], [-7.25, 4.25, 30.14], [0.31, 1.74, 29.17], [-5.74, 4.76, 28.41], [0.31, 1.73, 26.6], [-5.74, 4.76, 25.86], [-1.2, 1.23, 24.81], [-7.25, 4.25, 24.08], [-1.19, 1.24, 22.27], [-7.25, 4.26, 21.47], [0.31, 1.76, 20.53], [-5.74, 4.72, 19.7]], "relaxed_positions_A": [[-4.03, 4.03, 7.56], [-2.01, 6.04, 7.48], [-2.02, 6.04, 9.49], [-4.03, 6.04, 9.48], [-2.01, 4.03, 9.47], [-4.03, 4.03, 11.53], [-2.01, 6.05, 11.53], [-2.03, 6.04, 13.51], [-4.03, 6.04, 13.48], [-2.01, 4.03, 13.48], [-4.03, 4.02, 15.75], [-2.08, 5.94, 15.47], [-1.95, 6.17, 17.61], [-4.02, 6.1, 17.77], [-1.95, 4.02, 17.81], [-4.03, 8.06, 7.56], [-2.01, 10.07, 7.48], [-2.02, 10.07, 9.49], [-4.03, 10.07, 9.48], [-2.01, 8.06, 9.47], [-4.03, 8.06, 11.53], [-2.01, 10.08, 11.53], [-2.0, 10.08, 13.51], [-4.03, 10.06, 13.54], [-2.01, 8.06, 13.55], [-4.09, 8.04, 15.58], [-1.95, 10.17, 15.47], [-2.09, 9.97, 17.62], [-4.07, 9.73, 17.79], [-2.02, 8.06, 17.31], [-4.03, 12.09, 7.56], [-6.04, 6.04, 7.48], [-6.05, 6.04, 9.49], [0.0, 2.01, 9.48], [-6.04, 4.03, 9.47], [4.03, 8.06, 11.53], [-6.04, 6.05, 11.53], [-6.04, 6.03, 13.51], [-0.0, 2.01, 13.55], [-6.05, 4.03, 13.48], [-4.01, 12.04, 15.59], [-5.95, 5.98, 15.47], [-6.14, 6.11, 17.63], [0.0, 2.01, 17.36], [-6.13, 4.03, 17.79], [0.0, 4.03, 7.56], [2.02, 6.04, 7.48], [2.01, 6.04, 9.49], [0.0, 6.04, 9.48], [-6.04, 8.06, 9.47], [-0.0, 4.03, 11.53], [2.02, 6.05, 11.53], [2.01, 6.04, 13.53], [-0.0, 6.05, 13.54], [2.0, 4.03, 13.54], [-0.02, 4.08, 15.6], [2.01, 6.04, 15.64], [2.01, 6.04, 18.0], [0.03, 6.37, 17.78], [1.68, 4.06, 17.78], [0.0, 8.06, 7.56], [-2.01, 2.01, 7.48], [-2.02, 2.01, 9.49], [0.0, 10.07, 9.48], [2.02, 8.06, 9.47], [-0.0, 8.06, 11.53], [-2.01, 2.02, 11.53], [-2.02, 2.03, 13.51], [-4.03, 2.01, 13.48], [2.03, 8.06, 13.54], [0.06, 8.08, 15.59], [-2.11, 2.08, 15.47], [-1.92, 1.95, 17.63], [-0.02, 10.01, 17.78], [2.35, 8.02, 17.77], [-4.54, 10.56, 31.08], [-2.53, 9.55, 30.3], [-3.03, 11.06, 29.33], [-1.01, 10.05, 28.57], [-3.03, 11.06, 26.76], [-1.01, 10.05, 26.03], [-4.54, 10.56, 24.97], [-2.53, 9.55, 24.23], [-4.56, 10.57, 22.38], [-2.52, 9.54, 21.65], [-3.07, 11.06, 20.66], [-0.95, 10.01, 19.86], [-6.55, 6.53, 31.08], [-4.54, 5.52, 30.3], [-5.04, 7.03, 29.33], [-3.03, 6.02, 28.57], [-5.04, 7.03, 26.76], [-3.03, 6.02, 26.03], [-6.55, 6.53, 24.97], [-4.54, 5.52, 24.24], [-6.56, 6.52, 22.41], [-4.56, 5.52, 21.64], [-5.04, 7.07, 20.67], [-3.09, 6.06, 19.85], [-3.53, 7.54, 31.08], [-1.52, 6.53, 30.3], [-2.02, 8.04, 29.33], [-0.01, 7.03, 28.57], [-2.02, 8.04, 26.76], [-0.01, 7.03, 26.03], [-3.53, 7.53, 24.97], [-1.51, 6.52, 24.23], [-3.53, 7.54, 22.42], [-1.52, 6.53, 21.65], [-2.02, 8.04, 20.68], [-0.09, 6.93, 19.79], [-0.51, 8.54, 31.08], [1.5, 7.54, 30.3], [1.0, 9.05, 29.33], [3.02, 8.04, 28.57], [1.0, 9.05, 26.76], [3.02, 8.04, 26.03], [-0.51, 8.54, 24.97], [1.51, 7.53, 24.23], [-0.51, 8.53, 22.42], [1.48, 7.53, 21.61], [1.0, 9.01, 20.67], [2.9, 8.15, 19.78], [-5.55, 3.51, 31.08], [-3.53, 2.5, 30.3], [-4.04, 4.01, 29.33], [-2.02, 3.0, 28.57], [-4.04, 4.01, 26.76], [-2.02, 3.0, 26.03], [-5.55, 3.5, 24.97], [-3.53, 2.5, 24.24], [-5.55, 3.5, 22.4], [-3.51, 2.5, 21.65], [-4.04, 4.01, 20.65], [-2.0, 3.08, 19.85], [-2.52, 4.51, 31.08], [-0.51, 3.51, 30.3], [-1.01, 5.02, 29.33], [1.0, 4.01, 28.57], [-1.01, 5.02, 26.76], [1.0, 4.01, 26.03], [-2.52, 4.51, 24.97], [-0.51, 3.51, 24.24], [-2.52, 4.52, 22.4], [-0.48, 3.51, 21.65], [-0.98, 5.02, 20.66], [1.12, 3.91, 19.78], [0.5, 5.52, 31.08], [-5.55, 8.54, 30.3], [2.01, 6.03, 29.33], [-4.04, 9.05, 28.57], [2.01, 6.02, 26.76], [-4.04, 9.05, 26.03], [0.5, 5.52, 24.97], [-5.55, 8.54, 24.23], [0.52, 5.51, 22.38], [-5.52, 8.55, 21.61], [2.01, 6.03, 20.51], [-3.95, 9.15, 19.8], [-1.52, 1.49, 31.08], [-7.56, 4.51, 30.3], [-0.01, 2.0, 29.33], [-6.05, 5.02, 28.57], [-0.01, 1.99, 26.76], [-6.05, 5.02, 26.03], [-1.52, 1.49, 24.97], [-7.56, 4.51, 24.24], [-1.51, 1.5, 22.41], [-7.59, 4.51, 21.66], [-0.01, 2.0, 20.67], [-6.08, 4.94, 19.84]], "largest_force_eV_per_A": 0.072}, "run_times": ["structure search with the learned potential PET-MAD and D3 (171 atoms): 320 s on 16 vCPUs (Intel Xeon).", "r²SCAN+rVV10 relaxation of a slab in our DFT code, 3 runs (75 to 171 atoms): 269 to 3,840 s each on 16 vCPUs (AMD EPYC).", "r²SCAN+rVV10 single point of a slab in our DFT code, 3 runs (75 to 171 atoms): 138 to 2,846 s each on 16 vCPUs (AMD EPYC).", "r²SCAN+rVV10 relaxation of a slab in our DFT code, 2 runs (96 atoms): 91 to 119 s each on 16 vCPUs (AMD EPYC).", "r²SCAN+rVV10 single point of a slab in our DFT code, 2 runs (96 atoms): 30 to 38 s each on 16 vCPUs (AMD EPYC).", "r²SCAN+rVV10 relaxation of a slab in our DFT code (171 atoms): 3,365 s on 16 vCPUs (AMD EPYC)."]}